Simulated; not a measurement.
{"formula": "Ti4Ru3Ir", "space_group": "Pmmm", "property": "plasma frequency and Fermi velocity", "method": {"name": "r²SCAN", "program": "The DFT code and BoltzTraP2 26.3.1", "known_error": "In our tests on 28 metals, its plasma frequencies missed the measured ones by 13% in the median and were mostly too high, most of all in the magnets Fe and FeSn, at 1.7 and 2.6 times the measured."}, "notes": ["BoltzTraP2 interpolated the bands from 760 irreducible k-points. The sums over the Fermi surface are at 300 K, without spin–orbit coupling. The plasma frequency is Drude's, unscreened. All electrons are taken to have one mean free path λ, which isn't calculated. Correlations that make electrons heavier are left out."], "values": {"plasma_frequency_eV": 4.1, "rms_fermi_velocity_1e5_m_per_s": 5.19, "resistivity_times_mean_free_path_1e-16_ohm_m2": 15.6, "lowest_plasma_frequency_eV": 3.49, "highest_plasma_frequency_eV": 4.62, "resistivity_times_mean_free_path_along_best_axis_1e-16_ohm_m2": 11.6, "resistivity_times_mean_free_path_along_worst_axis_1e-16_ohm_m2": 22.6}, "structure": {"cell": {"a": 3.092, "b": 4.331, "c": 8.654}, "sites": [["Ti", "1a", 0, 0, 0], ["Ti", "1c", 0, 0, 0.5], ["Ti", "2r", 0, 0.5, 0.246], ["Ru", "1f", 0.5, 0.5, 0], ["Ru", "2s", 0.5, 0, 0.2513], ["Ir", "1h", 0.5, 0.5, 0.5]], "relaxed_in": "r²SCAN", "starting_structure": "a calculated one from the Alexandria database"}, "ground_state": {"method": "r²SCAN", "program": "dft", "energy_above_hull_meV_per_atom": 10, "magnetic_order": "none"}, "notes_on_the_results": {"notes": ["The plasma frequency is 4.62 eV along a, 4.12 along b and 3.49 along c, with a root mean square of 4.10. On their own k-mesh, these sums have 0.35 states per eV and atom at the Fermi level.", "The resistivity times λ is 11.6 × 10⁻¹⁶ Ω m² along a, 16.2 along b and 22.6 along c, with a harmonic mean of 15.6."]}, "run_times": {"this_property": ["r²SCAN single point with band energies (8 atoms, 378 k-points, bands at 120 k-points): 12 s on 4 vCPUs (AMD EPYC).", "r²SCAN single point with band energies, 4 runs (8 atoms, 378 k-points): from 9 s (bands at 760 k-points) to 10 s (bands at 320 k-points) on 16 vCPUs (AMD EPYC), summing to 39 s.", "BoltzTraP2, band interpolation and Boltzmann transport, 3 runs (8 atoms, 11 bands): from 7 s (120 irreducible k-points) to 10 s (760 irreducible k-points) on 4 vCPUs (AMD EPYC), summing to 24 s.", "Together these used 13 vCPU-minutes."]}}